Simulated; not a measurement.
{"series": "A film of a wurtzite-type crystal (0001), 8 cation planes thick, at the polar bulk's lattice, between Nb(111) electrodes", "what_changes": "the film", "about": "These values are gathered from the members' own records, and the series may have further members that aren't given here. A pair of members is compared in the methods that have both. The methods disagree on it if two put it in opposite orders, each by more than any stated margin, and it's otherwise too close to tell if one is within that margin. Signs are counted likewise. A percentage is null where the mean size is within the margin. Agreement between methods doesn't show that they're right.", "quantities": [{"quantity": "the electron barrier at the top electrode, with the polarisation pointing towards it, with HSE06's band edges, in eV", "methods_and_checks": ["Each is a shorted, periodic stack at 0 K, relaxed in r²SCAN+rVV10 in VASP from one domain, with interfaces that the learned potential PET-MAD proposed. The other methods are single points on that structure. The electrodes are strained onto the film, by amounts and in cells that can differ between members. An alloy is one ordered arrangement. A stack with an electrode of pure Fe, Co or Ni has collinear spin, and any other has no spin, even if it's magnetic. A barrier is the distance from the Fermi level to the film's band edge, extrapolated to its outermost cations along the straight line of the electrostatic potential at its middle's atoms, whose slope is the field. In a polar (001) fluorite that line is fitted with a tail from each face, which falls to 31% a plane, so its field is the one that the middle would have without the faces' distortions. The values with HSE06's edges are r²SCAN+rVV10's, moved by HSE06's shift of the edge in the film's bulk, so for one bulk their changes are r²SCAN+rVV10's own. These ideal interfaces miss our marks against measured ones, which are rough, oxidised and full of defects. Our 52 barriers with HSE06's edges are a mean of 0.6 eV (28%) off, counting three that we couldn't calculate as wholly wrong, and their changes between electrodes 0.47 eV (94%), with 71% of signs right. In GaN the Fermi level always came out too near the valence band, by up to 1.2 eV. In our own tests, HSE06 in the whole stack differed from its edges alone by a mean of 0.15 eV, and by up to 0.7 (25%). An electrode twice as thick moved two stacks' barriers by up to 0.07 eV (3%), and Quantum ESPRESSO matched VASP's PBEsol barriers to a mean of 0.01 eV (under 1%). Faces of nearly the same energy can have very different barriers, and the search can miss a lower one. Between HfO₂, Hf₀.₅Zr₀.₅O₂ and ZrO₂ on one electrode, beyond the usual shift between those films, 30% of the barriers differed by over 0.25 eV (14% of their mean), and the worst by 2.5 eV, which can reverse the change on switching. So such a difference may come from the face that was found, and not from the film or electrode."], "members": [{"member": "AlN", "note": "Its cell has 58 Å², with an electrode strained by up to 2%. The film is reconstructed at the face that the polarisation points towards, which can move a barrier by several tenths of an eV. It has doubts on a distorted electrode.", "HSE06's edges on r²SCAN+rVV10's line-up": 2.77}, {"member": "Al₀.₆₇Sc₀.₃₃N", "note": "Its cell has 83 Å², with an electrode strained by up to 5%.", "HSE06's edges on r²SCAN+rVV10's line-up": 1.22}]}, {"quantity": "the electron barrier at the top electrode, with the polarisation pointing towards it, in eV", "methods_and_checks": ["Each is a shorted, periodic stack at 0 K, relaxed in r²SCAN+rVV10 in VASP from one domain, with interfaces that the learned potential PET-MAD proposed. The other methods are single points on that structure. The electrodes are strained onto the film, by amounts and in cells that can differ between members. An alloy is one ordered arrangement. A stack with an electrode of pure Fe, Co or Ni has collinear spin, and any other has no spin, even if it's magnetic. A barrier is the distance from the Fermi level to the film's band edge, extrapolated to its outermost cations along the straight line of the electrostatic potential at its middle's atoms, whose slope is the field. In a polar (001) fluorite that line is fitted with a tail from each face, which falls to 31% a plane, so its field is the one that the middle would have without the faces' distortions. These ideal interfaces miss our marks against measured ones, which are rough, oxidised and full of defects. Our 52 barriers with HSE06's edges are a mean of 0.6 eV (28%) off, counting three that we couldn't calculate as wholly wrong, and their changes between electrodes 0.47 eV (94%), with 71% of signs right. In GaN the Fermi level always came out too near the valence band, by up to 1.2 eV. In our own tests, HSE06 in the whole stack differed from its edges alone by a mean of 0.15 eV, and by up to 0.7 (25%). An electrode twice as thick moved two stacks' barriers by up to 0.07 eV (3%), and Quantum ESPRESSO matched VASP's PBEsol barriers to a mean of 0.01 eV (under 1%). Faces of nearly the same energy can have very different barriers, and the search can miss a lower one. Between HfO₂, Hf₀.₅Zr₀.₅O₂ and ZrO₂ on one electrode, beyond the usual shift between those films, 30% of the barriers differed by over 0.25 eV (14% of their mean), and the worst by 2.5 eV, which can reverse the change on switching. So such a difference may come from the face that was found, and not from the film or electrode."], "members": [{"member": "AlN", "note": "Its cell has 58 Å², with an electrode strained by up to 2%. The film is reconstructed at the face that the polarisation points towards, which can move a barrier by several tenths of an eV. It has doubts on a distorted electrode.", "r²SCAN+rVV10": 2.68, "PBEsol": 2.21, "LDA": 2.29, "RPBE": 2.3, "TASK": 3.49}, {"member": "Al₀.₆₇Sc₀.₃₃N", "note": "Its cell has 83 Å², with an electrode strained by up to 5%.", "r²SCAN+rVV10": 0.88, "PBEsol": 0.66, "LDA": 0.61, "RPBE": 0.75, "TASK": 1.18}], "agreement": {"margin": 0.05, "all methods": {"on_each_member's_sign": {"agree": 2, "disagree": 0}, "on_each_pair's_order": {"agree": 1, "disagree": 0}}, "PBEsol against r²SCAN+rVV10": {"on_each_member's_sign": {"agree": 2, "disagree": 0}, "on_each_pair's_order": {"agree": 1, "disagree": 0}, "mean_difference": -0.345, "mean_absolute_difference_as_percent_of_the_mean_size": 19.4, "mean_absolute_difference_in_changes_between_members_as_percent_of_their_mean_size": 13.9}, "LDA against r²SCAN+rVV10": {"on_each_member's_sign": {"agree": 2, "disagree": 0}, "on_each_pair's_order": {"agree": 1, "disagree": 0}, "mean_difference": -0.33, "mean_absolute_difference_as_percent_of_the_mean_size": 18.5, "mean_absolute_difference_in_changes_between_members_as_percent_of_their_mean_size": 6.7}, "RPBE against r²SCAN+rVV10": {"on_each_member's_sign": {"agree": 2, "disagree": 0}, "on_each_pair's_order": {"agree": 1, "disagree": 0}, "mean_difference": -0.255, "mean_absolute_difference_as_percent_of_the_mean_size": 14.3, "mean_absolute_difference_in_changes_between_members_as_percent_of_their_mean_size": 13.9}, "TASK against r²SCAN+rVV10": {"on_each_member's_sign": {"agree": 2, "disagree": 0}, "on_each_pair's_order": {"agree": 1, "disagree": 0}, "mean_difference": 0.555, "mean_absolute_difference_as_percent_of_the_mean_size": 31.2, "mean_absolute_difference_in_changes_between_members_as_percent_of_their_mean_size": 28.3}}}, {"quantity": "the electron barrier at the top electrode, with the polarisation pointing away from it, with HSE06's band edges, in eV", "methods_and_checks": ["Each is a shorted, periodic stack at 0 K, relaxed in r²SCAN+rVV10 in VASP from one domain, with interfaces that the learned potential PET-MAD proposed. The other methods are single points on that structure. The electrodes are strained onto the film, by amounts and in cells that can differ between members. An alloy is one ordered arrangement. A stack with an electrode of pure Fe, Co or Ni has collinear spin, and any other has no spin, even if it's magnetic. A barrier is the distance from the Fermi level to the film's band edge, extrapolated to its outermost cations along the straight line of the electrostatic potential at its middle's atoms, whose slope is the field. In a polar (001) fluorite that line is fitted with a tail from each face, which falls to 31% a plane, so its field is the one that the middle would have without the faces' distortions. The values with HSE06's edges are r²SCAN+rVV10's, moved by HSE06's shift of the edge in the film's bulk, so for one bulk their changes are r²SCAN+rVV10's own. These ideal interfaces miss our marks against measured ones, which are rough, oxidised and full of defects. Our 52 barriers with HSE06's edges are a mean of 0.6 eV (28%) off, counting three that we couldn't calculate as wholly wrong, and their changes between electrodes 0.47 eV (94%), with 71% of signs right. In GaN the Fermi level always came out too near the valence band, by up to 1.2 eV. In our own tests, HSE06 in the whole stack differed from its edges alone by a mean of 0.15 eV, and by up to 0.7 (25%). An electrode twice as thick moved two stacks' barriers by up to 0.07 eV (3%), and Quantum ESPRESSO matched VASP's PBEsol barriers to a mean of 0.01 eV (under 1%). Faces of nearly the same energy can have very different barriers, and the search can miss a lower one. Between HfO₂, Hf₀.₅Zr₀.₅O₂ and ZrO₂ on one electrode, beyond the usual shift between those films, 30% of the barriers differed by over 0.25 eV (14% of their mean), and the worst by 2.5 eV, which can reverse the change on switching. So such a difference may come from the face that was found, and not from the film or electrode."], "members": [{"member": "AlN", "note": "Its cell has 58 Å², with an electrode strained by up to 2%. The film is reconstructed at the face that the polarisation points towards, which can move a barrier by several tenths of an eV. It has doubts on a distorted electrode.", "HSE06's edges on r²SCAN+rVV10's line-up": 2.55}, {"member": "Al₀.₆₇Sc₀.₃₃N", "note": "Its cell has 83 Å², with an electrode strained by up to 5%.", "HSE06's edges on r²SCAN+rVV10's line-up": 1.42}]}, {"quantity": "the electron barrier at the top electrode, with the polarisation pointing away from it, in eV", "methods_and_checks": ["Each is a shorted, periodic stack at 0 K, relaxed in r²SCAN+rVV10 in VASP from one domain, with interfaces that the learned potential PET-MAD proposed. The other methods are single points on that structure. The electrodes are strained onto the film, by amounts and in cells that can differ between members. An alloy is one ordered arrangement. A stack with an electrode of pure Fe, Co or Ni has collinear spin, and any other has no spin, even if it's magnetic. A barrier is the distance from the Fermi level to the film's band edge, extrapolated to its outermost cations along the straight line of the electrostatic potential at its middle's atoms, whose slope is the field. In a polar (001) fluorite that line is fitted with a tail from each face, which falls to 31% a plane, so its field is the one that the middle would have without the faces' distortions. These ideal interfaces miss our marks against measured ones, which are rough, oxidised and full of defects. Our 52 barriers with HSE06's edges are a mean of 0.6 eV (28%) off, counting three that we couldn't calculate as wholly wrong, and their changes between electrodes 0.47 eV (94%), with 71% of signs right. In GaN the Fermi level always came out too near the valence band, by up to 1.2 eV. In our own tests, HSE06 in the whole stack differed from its edges alone by a mean of 0.15 eV, and by up to 0.7 (25%). An electrode twice as thick moved two stacks' barriers by up to 0.07 eV (3%), and Quantum ESPRESSO matched VASP's PBEsol barriers to a mean of 0.01 eV (under 1%). Faces of nearly the same energy can have very different barriers, and the search can miss a lower one. Between HfO₂, Hf₀.₅Zr₀.₅O₂ and ZrO₂ on one electrode, beyond the usual shift between those films, 30% of the barriers differed by over 0.25 eV (14% of their mean), and the worst by 2.5 eV, which can reverse the change on switching. So such a difference may come from the face that was found, and not from the film or electrode."], "members": [{"member": "AlN", "note": "Its cell has 58 Å², with an electrode strained by up to 2%. The film is reconstructed at the face that the polarisation points towards, which can move a barrier by several tenths of an eV. It has doubts on a distorted electrode.", "r²SCAN+rVV10": 2.46, "PBEsol": 2.02, "LDA": 2.12, "RPBE": 2.1, "TASK": 3.21}, {"member": "Al₀.₆₇Sc₀.₃₃N", "note": "Its cell has 83 Å², with an electrode strained by up to 5%.", "r²SCAN+rVV10": 1.09, "PBEsol": 0.87, "LDA": 0.84, "RPBE": 0.97, "TASK": 1.4}], "agreement": {"margin": 0.05, "all methods": {"on_each_member's_sign": {"agree": 2, "disagree": 0}, "on_each_pair's_order": {"agree": 1, "disagree": 0}}, "PBEsol against r²SCAN+rVV10": {"on_each_member's_sign": {"agree": 2, "disagree": 0}, "on_each_pair's_order": {"agree": 1, "disagree": 0}, "mean_difference": -0.33, "mean_absolute_difference_as_percent_of_the_mean_size": 18.6, "mean_absolute_difference_in_changes_between_members_as_percent_of_their_mean_size": 16.1}, "LDA against r²SCAN+rVV10": {"on_each_member's_sign": {"agree": 2, "disagree": 0}, "on_each_pair's_order": {"agree": 1, "disagree": 0}, "mean_difference": -0.295, "mean_absolute_difference_as_percent_of_the_mean_size": 16.6, "mean_absolute_difference_in_changes_between_members_as_percent_of_their_mean_size": 6.6}, "RPBE against r²SCAN+rVV10": {"on_each_member's_sign": {"agree": 2, "disagree": 0}, "on_each_pair's_order": {"agree": 1, "disagree": 0}, "mean_difference": -0.24, "mean_absolute_difference_as_percent_of_the_mean_size": 13.5, "mean_absolute_difference_in_changes_between_members_as_percent_of_their_mean_size": 17.5}, "TASK against r²SCAN+rVV10": {"on_each_member's_sign": {"agree": 2, "disagree": 0}, "on_each_pair's_order": {"agree": 1, "disagree": 0}, "mean_difference": 0.53, "mean_absolute_difference_as_percent_of_the_mean_size": 29.9, "mean_absolute_difference_in_changes_between_members_as_percent_of_their_mean_size": 32.1}}}, {"quantity": "the upward polarisation in the film's middle, as a share of the bulk's at the same strain, after relaxing from the upward state", "methods_and_checks": ["Each is a shorted, periodic stack at 0 K, relaxed in r²SCAN+rVV10 in VASP from one domain, with interfaces that the learned potential PET-MAD proposed. The other methods are single points on that structure. The electrodes are strained onto the film, by amounts and in cells that can differ between members. An alloy is one ordered arrangement. A stack with an electrode of pure Fe, Co or Ni has collinear spin, and any other has no spin, even if it's magnetic. The barriers' changes on switching also miss our mark. Eight are a mean of 0.7 eV (130%) from measured ones, which is worse than guessing no change. SrRuO₃'s screening length on BaTiO₃ is 2.1 and 3.4 times two measured ones. An electrode twice as thick moved two stacks' changes by 0.05 eV (14 and 10%). Faces of nearly the same energy can have very different barriers, and the search can miss a lower one. Between HfO₂, Hf₀.₅Zr₀.₅O₂ and ZrO₂ on one electrode, beyond the usual shift between those films, 30% of the barriers differed by over 0.25 eV (14% of their mean), and the worst by 2.5 eV, which can reverse the change on switching. So such a difference may come from the face that was found, and not from the film or electrode."], "members": [{"member": "AlN", "note": "Its cell has 58 Å², with an electrode strained by up to 2%. The film is reconstructed at the face that the polarisation points towards, which can move a barrier by several tenths of an eV. It has doubts on a distorted electrode.", "r²SCAN+rVV10": 1.0}, {"member": "Al₀.₆₇Sc₀.₃₃N", "note": "Its cell has 83 Å², with an electrode strained by up to 5%.", "r²SCAN+rVV10": 1.0}]}, {"quantity": "the top electrode's electron barrier with the polarisation pointing away from it, less that with it pointing towards it, in eV", "methods_and_checks": ["Each is a shorted, periodic stack at 0 K, relaxed in r²SCAN+rVV10 in VASP from one domain, with interfaces that the learned potential PET-MAD proposed. The other methods are single points on that structure. The electrodes are strained onto the film, by amounts and in cells that can differ between members. An alloy is one ordered arrangement. A stack with an electrode of pure Fe, Co or Ni has collinear spin, and any other has no spin, even if it's magnetic. A barrier is the distance from the Fermi level to the film's band edge, extrapolated to its outermost cations along the straight line of the electrostatic potential at its middle's atoms, whose slope is the field. In a polar (001) fluorite that line is fitted with a tail from each face, which falls to 31% a plane, so its field is the one that the middle would have without the faces' distortions. A cubic electrode on a perovskite starts from one registry in both polarities, and otherwise each polarity has its own lowest interfaces. A change in their bonding can outweigh the imperfect screening, and reverse the sign. The barriers' changes on switching also miss our mark. Eight are a mean of 0.7 eV (130%) from measured ones, which is worse than guessing no change. SrRuO₃'s screening length on BaTiO₃ is 2.1 and 3.4 times two measured ones. An electrode twice as thick moved two stacks' changes by 0.05 eV (14 and 10%). Faces of nearly the same energy can have very different barriers, and the search can miss a lower one. Between HfO₂, Hf₀.₅Zr₀.₅O₂ and ZrO₂ on one electrode, beyond the usual shift between those films, 30% of the barriers differed by over 0.25 eV (14% of their mean), and the worst by 2.5 eV, which can reverse the change on switching. So such a difference may come from the face that was found, and not from the film or electrode."], "members": [{"member": "AlN", "note": "Its cell has 58 Å², with an electrode strained by up to 2%. The film is reconstructed at the face that the polarisation points towards, which can move a barrier by several tenths of an eV. It has doubts on a distorted electrode.", "r²SCAN+rVV10": -0.22, "PBEsol": -0.19, "LDA": -0.17, "RPBE": -0.2, "TASK": -0.28}, {"member": "Al₀.₆₇Sc₀.₃₃N", "note": "Its cell has 83 Å², with an electrode strained by up to 5%.", "r²SCAN+rVV10": 0.21, "PBEsol": 0.22, "LDA": 0.23, "RPBE": 0.22, "TASK": 0.22}], "agreement": {"margin": 0.05, "all methods": {"on_each_member's_sign": {"agree": 2, "disagree": 0}, "on_each_pair's_order": {"agree": 1, "disagree": 0}}, "PBEsol against r²SCAN+rVV10": {"on_each_member's_sign": {"agree": 2, "disagree": 0}, "on_each_pair's_order": {"agree": 1, "disagree": 0}, "mean_difference": 0.02, "mean_absolute_difference_as_percent_of_the_mean_size": 9.3, "mean_absolute_difference_in_changes_between_members_as_percent_of_their_mean_size": 4.7}, "LDA against r²SCAN+rVV10": {"on_each_member's_sign": {"agree": 2, "disagree": 0}, "on_each_pair's_order": {"agree": 1, "disagree": 0}, "mean_difference": 0.035, "mean_absolute_difference_as_percent_of_the_mean_size": 16.3, "mean_absolute_difference_in_changes_between_members_as_percent_of_their_mean_size": 7.0}, "RPBE against r²SCAN+rVV10": {"on_each_member's_sign": {"agree": 2, "disagree": 0}, "on_each_pair's_order": {"agree": 1, "disagree": 0}, "mean_difference": 0.015, "mean_absolute_difference_as_percent_of_the_mean_size": 7.0, "mean_absolute_difference_in_changes_between_members_as_percent_of_their_mean_size": 2.3}, "TASK against r²SCAN+rVV10": {"on_each_member's_sign": {"agree": 2, "disagree": 0}, "on_each_pair's_order": {"agree": 1, "disagree": 0}, "mean_difference": -0.025, "mean_absolute_difference_as_percent_of_the_mean_size": 16.3, "mean_absolute_difference_in_changes_between_members_as_percent_of_their_mean_size": 16.3}}}, {"quantity": "the top electrode's effective screening length, in Å", "methods_and_checks": ["Each is a shorted, periodic stack at 0 K, relaxed in r²SCAN+rVV10 in VASP from one domain, with interfaces that the learned potential PET-MAD proposed. The other methods are single points on that structure. The electrodes are strained onto the film, by amounts and in cells that can differ between members. An alloy is one ordered arrangement. A stack with an electrode of pure Fe, Co or Ni has collinear spin, and any other has no spin, even if it's magnetic. A barrier is the distance from the Fermi level to the film's band edge, extrapolated to its outermost cations along the straight line of the electrostatic potential at its middle's atoms, whose slope is the field. In a polar (001) fluorite that line is fitted with a tail from each face, which falls to 31% a plane, so its field is the one that the middle would have without the faces' distortions. The effective screening length is ε₀ times the barrier's change on switching, over the displacement field's. A cubic electrode on a perovskite starts from one registry in both polarities, and otherwise each polarity has its own lowest interfaces. A change in their bonding can outweigh the imperfect screening, and reverse the sign. The barriers' changes on switching also miss our mark. Eight are a mean of 0.7 eV (130%) from measured ones, which is worse than guessing no change. SrRuO₃'s screening length on BaTiO₃ is 2.1 and 3.4 times two measured ones. An electrode twice as thick moved two stacks' changes by 0.05 eV (14 and 10%). Faces of nearly the same energy can have very different barriers, and the search can miss a lower one. Between HfO₂, Hf₀.₅Zr₀.₅O₂ and ZrO₂ on one electrode, beyond the usual shift between those films, 30% of the barriers differed by over 0.25 eV (14% of their mean), and the worst by 2.5 eV, which can reverse the change on switching. So such a difference may come from the face that was found, and not from the film or electrode."], "members": [{"member": "AlN", "note": "Its cell has 58 Å², with an electrode strained by up to 2%. The film is reconstructed at the face that the polarisation points towards, which can move a barrier by several tenths of an eV. It has doubts on a distorted electrode.", "r²SCAN+rVV10": -0.007}, {"member": "Al₀.₆₇Sc₀.₃₃N", "note": "Its cell has 83 Å², with an electrode strained by up to 5%.", "r²SCAN+rVV10": 0.009}]}, {"quantity": "the field along the polarisation, in MV/cm", "methods_and_checks": ["Each is a shorted, periodic stack at 0 K, relaxed in r²SCAN+rVV10 in VASP from one domain, with interfaces that the learned potential PET-MAD proposed. The other methods are single points on that structure. The electrodes are strained onto the film, by amounts and in cells that can differ between members. An alloy is one ordered arrangement. A stack with an electrode of pure Fe, Co or Ni has collinear spin, and any other has no spin, even if it's magnetic. A barrier is the distance from the Fermi level to the film's band edge, extrapolated to its outermost cations along the straight line of the electrostatic potential at its middle's atoms, whose slope is the field. In a polar (001) fluorite that line is fitted with a tail from each face, which falls to 31% a plane, so its field is the one that the middle would have without the faces' distortions. A cubic electrode on a perovskite starts from one registry in both polarities, and otherwise each polarity has its own lowest interfaces. A change in their bonding can outweigh the imperfect screening, and reverse the sign. The barriers' changes on switching also miss our mark. Eight are a mean of 0.7 eV (130%) from measured ones, which is worse than guessing no change. SrRuO₃'s screening length on BaTiO₃ is 2.1 and 3.4 times two measured ones. An electrode twice as thick moved two stacks' changes by 0.05 eV (14 and 10%). Faces of nearly the same energy can have very different barriers, and the search can miss a lower one. Between HfO₂, Hf₀.₅Zr₀.₅O₂ and ZrO₂ on one electrode, beyond the usual shift between those films, 30% of the barriers differed by over 0.25 eV (14% of their mean), and the worst by 2.5 eV, which can reverse the change on switching. So such a difference may come from the face that was found, and not from the film or electrode."], "members": [{"member": "AlN", "note": "Its cell has 58 Å², with an electrode strained by up to 2%. The film is reconstructed at the face that the polarisation points towards, which can move a barrier by several tenths of an eV. It has doubts on a distorted electrode.", "r²SCAN+rVV10": 1.25, "PBEsol": 1.08, "LDA": 0.95, "RPBE": 1.16, "TASK": 1.58}, {"member": "Al₀.₆₇Sc₀.₃₃N", "note": "Its cell has 83 Å², with an electrode strained by up to 5%.", "r²SCAN+rVV10": -1.2, "PBEsol": -1.25, "LDA": -1.33, "RPBE": -1.26, "TASK": -1.26}], "agreement": {"margin": 0.3, "all methods": {"on_each_member's_sign": {"agree": 2, "disagree": 0}, "on_each_pair's_order": {"agree": 1, "disagree": 0}}, "PBEsol against r²SCAN+rVV10": {"on_each_member's_sign": {"agree": 2, "disagree": 0}, "on_each_pair's_order": {"agree": 1, "disagree": 0}, "mean_difference": -0.11, "mean_absolute_difference_as_percent_of_the_mean_size": 9.0, "mean_absolute_difference_in_changes_between_members_as_percent_of_their_mean_size": 4.9}, "LDA against r²SCAN+rVV10": {"on_each_member's_sign": {"agree": 2, "disagree": 0}, "on_each_pair's_order": {"agree": 1, "disagree": 0}, "mean_difference": -0.215, "mean_absolute_difference_as_percent_of_the_mean_size": 17.6, "mean_absolute_difference_in_changes_between_members_as_percent_of_their_mean_size": 6.9}, "RPBE against r²SCAN+rVV10": {"on_each_member's_sign": {"agree": 2, "disagree": 0}, "on_each_pair's_order": {"agree": 1, "disagree": 0}, "mean_difference": -0.075, "mean_absolute_difference_as_percent_of_the_mean_size": 6.1, "mean_absolute_difference_in_changes_between_members_as_percent_of_their_mean_size": 1.2}, "TASK against r²SCAN+rVV10": {"on_each_member's_sign": {"agree": 2, "disagree": 0}, "on_each_pair's_order": {"agree": 1, "disagree": 0}, "mean_difference": 0.135, "mean_absolute_difference_as_percent_of_the_mean_size": 15.9, "mean_absolute_difference_in_changes_between_members_as_percent_of_their_mean_size": 15.9}}}]}